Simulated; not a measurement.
{"formula": "Nb4AuC2Sb", "space_group": "P-6m2", "property": "optical response and colour of a metal", "method": {"name": "r²SCAN", "program": "dft", "known_error": "In our tests on 21 metals, its reflectance near 633 nm missed the measured one by 4 percentage points in the median, but by 19 to 28 in copper, TiN and AuAl₂, and in an earlier test by 38 in VN."}, "notes": ["The spectrum is that of independent particles, without local fields or spin–orbit coupling. The free electrons' damping isn't calculated, but taken as 0.1 eV. The transitions between bands are smeared by 0.1 eV, and their lifetimes, which would smooth peaks and dips, are left out.", "A reflectance is a flat surface's at normal incidence, and the colour is that of its mirror reflection in daylight. They and ε are means over polarisations. The film is free-standing and has that mean ε, and the sunlight is AM1.5G. The sphere is far smaller than the wavelength, and a value for a range is a mean over photon energy.", "The lowest plasmon is taken as the first energy at which ε₁ rises through zero with an ε₂ under 2, or under 5 if that zero is sharp. The strongest peak of energy loss can lie far higher. Over 8 eV ε₁ often grazes zero, so the plasmon can be many eV wide, and another zero could have counted. Its energy hasn't been tested against measurement."], "values": {"unscreened_plasma_energy_of_free_electrons_eV": 2.93, "least_unscreened_plasma_energy_over_polarisations_eV": 2.07, "polarisation_of_plasmon_and_onset": "across c", "lowest_plasmon_eV": 18.87, "interband_onset_eV": null, "reflectance_percent": {"450 nm": 51, "550 nm": 53, "633 nm": 56, "650 nm": 57}, "permittivity_at_633_nm": {"ε1": -1.2, "ε2": 22}, "interband_ε2": {"0.5 eV": 52, "0.75 eV": 68, "1 eV": 64, "1.25 eV": 47, "1.5 eV": 32, "2 eV": 21, "3 eV": 19, "5 eV": 11}, "plasmonic_quality_−ε1/ε2_at_633_nm": 0.06, "colour_CIELAB": {"L*": 78, "a*": 2, "b*": 2, "C*": 3}, "sunlight_absorbed_by_an_opaque_piece_percent": 40, "daylight_through_a_10_nm_film_percent": 22, "width_of_hyperbolic_range_eV": 0.0, "absorption_of_a_small_sphere_in_water_um2_per_um3": {"400 to 700 nm": 13, "700 to 1350 nm": 3.9}, "mean_interband_ε2_from_800_to_2500_nm": 54}, "structure": {"cell": {"a": 3.281, "c": 13.266}, "sites": [["Nb", "2g", 0, 0, 0.3353], ["Nb", "2h", "1/3", "2/3", 0.1648], ["Au", "1a", 0, 0, 0], ["C", "2i", "2/3", "1/3", 0.2481], ["Sb", "1d", "1/3", "2/3", 0.5]], "relaxed_in": "r²SCAN", "starting_structure": "a calculated one from the Open Quantum Materials Database"}, "ground_state": {"method": "r²SCAN", "program": "dft", "energy_above_hull_meV_per_atom": 52, "magnetic_order": "none"}, "notes_on_the_results": {"notes": ["The free electrons' plasma energy is 2.93 eV (3.3 across c and 2.1 along c). The plasmon is given for light polarised across c, where the crystal conducts best. That polarisation's ε₁ first rises through zero at 0.43 eV, but with an ε₂ of 55 that is too damped to count as a plasmon. The lowest zero that is sharp, or has little loss, is the plasmon at 18.87 eV.", "Up to 8 eV, the mean ε₂ of the transitions between bands has local peaks of 68 at 0.8 eV and 12 at 4.9 eV. For light polarised across c, the ε₂ of the transitions between bands is already over 1 at 0.3 eV, the lowest energy that is looked at, so no onset is given. A clear window, in which it stays under 1 just above the plasmon, is looked for only where the plasmon lies under 5 eV.", "At 633 nm, by axis, ε is 2.9 + 21i across c and −9.6 + 24i along c. Depending on the polarisation, it reflects 52% across c and 65% along c, a contrast of 13 points.", "Between 0.5 and 5 eV, a small sphere of it in water absorbs with its most prominent peak at 3.88 eV, where its cross-section for each volume is 37 μm² per μm³ and ε is −1.1 + 11i for the polarisation that absorbs most. The sphere's plasmon needs ε₁ near −3.5 and a small ε₂.", "From 1.80 eV to 2.75 eV, ε₁ is negative for one polarisation and positive for another, and that is the widest of several such stretches. But to count as hyperbolic it has to be larger in size than ε₂ in both, and no such range is 0.05 eV wide. Within that stretch it comes nearest at 2.12 eV, where ε is 4.2 + 21i across c and −7.9 + 18i along c."]}, "run_times": {"this_property": ["r²SCAN single point with independent-particle optics (8 atoms, 676 k-points, 106 bands, k·p interpolation between the k-points): 75 s on 4 vCPUs (AMD EPYC)."]}}